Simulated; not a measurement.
{"formula": "YAlO3", "space_group": "Pnma", "property": "quasiparticle band gap", "method": {"name": "G₀W₀ from r²SCAN, without phonons or spin–orbit coupling, but for the values that name the coupling", "program": "dft", "known_error": "In our tests on 11 crystals to which it gave over 7 eV, G₀W₀ from r²SCAN missed the measured band gap by 0.45 eV on average and by up to 0.9, and was too wide in all five oxides and too narrow in three of four fluorides."}, "notes": ["For the gap with spin–orbit coupling, each band edge is moved as the coupling moves it in r²SCAN.", "Excitons absorb light below this gap: by some tens of meV in a covalent semiconductor, by up to several tenths of an eV in an oxide, and by 1 to 4 eV where molecular ions or separate groups, such as NO₂⁻ or VO₄³⁻, hold them.", "The DFT code gives the quasiparticle levels, and our own scripts extrapolate them in plane waves and k-points and interpolate them onto a denser mesh of k-points."], "caution": "Some of these results are doubtful; see the notes after them.", "values": {"band_gap_eV": 8.37, "gap_type": "direct, or nearly so", "valence_top_at": "Γ", "conduction_bottom_at": "Γ", "least_direct_gap_eV": 8.37, "numerical_error_eV": 0.09, "quasiparticle_weight_at_valence_top": 0.8, "quasiparticle_weight_at_conduction_bottom": 0.84, "gap_between_the_same_states_in_r²SCAN_eV": 6.27, "gap_between_the_same_states_with_bare_exchange_eV": 16.7, "band_gap_with_spin_orbit_eV": 8.36, "least_direct_gap_with_spin_orbit_eV": 8.36}, "structure": {"cell": {"a": 5.326, "b": 7.378, "c": 5.18}, "sites": [["Y", "4c", 0.0528, 0.25, 0.4879], ["Al", "4a", 0, 0, 0], ["O", "4c", 0.4783, 0.25, 0.584], ["O", "8d", 0.2066, 0.5443, 0.7063]], "relaxed_in": "r²SCAN", "starting_structure": "a calculated one from the Materials Project"}, "ground_state": {"method": "r²SCAN", "program": "dft", "energy_above_hull_meV_per_atom": 0, "band_gap_eV": 6.26, "magnetic_order": "none"}, "notes_on_the_results": {"notes": ["Other k-points, in another valley or along a flat band, lie so near an edge in energy that whether the gap is direct is too close to tell.", "On 32 k-points, with the screening and the empty bands cut off at 100 eV, G₀W₀'s gap is an unconverged 7.94 eV. Extrapolating the mesh, from 16 and 32 points, changes that by −0.01 eV. Extrapolating the basis, by runs with harder PAW files and cutoffs of up to 260 eV on a coarser mesh, and by a remainder that is fitted to higher cutoffs in small cells, changes it by +0.44 eV. The numerical error is about ±0.09 eV, mostly from the basis.", "Spin–orbit coupling changes r²SCAN's gap by under 0.02 eV."]}, "run_times": {"this_property": ["G₀W₀@r²SCAN quasiparticle energies with their ground state, 4 runs (20 atoms): from 47 s (4 k-points, 526 bands, 100 eV screening cutoff) to 12 min (4 k-points, 1,059 bands, 165 eV screening cutoff) on 4 vCPUs, summing to 19 min.", "G₀W₀@r²SCAN quasiparticle energies with their ground state, 2 runs (20 atoms): 7.3 min (32 k-points, 526 bands, 100 eV screening cutoff) and 9.3 min (4 k-points, 2,017 bands, 260 eV screening cutoff) on 16 vCPUs.", "r²SCAN single point with band energies, 2 runs (20 atoms, 54 k-points): 4 s (bands at 2 k-points) and 5 s (bands at 9 k-points) on 4 vCPUs (AMD EPYC).", "r²SCAN+SOC single point with band energies (20 atoms, 54 k-points, with a search for the band edges): 83 s on 16 vCPUs (AMD EPYC).", "Together these used 6.1 vCPU-hours."]}}